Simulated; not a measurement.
{"formula": "BaAu6Al4", "space_group": "P1", "property": "plasma frequency and Fermi velocity", "method": {"name": "r²SCAN", "program": "The DFT code and BoltzTraP2 26.3.1", "known_error": "In our tests on 28 metals, its plasma frequencies missed the measured ones by 13% in the median and were mostly too high, most of all in the magnets Fe and FeSn, at 1.7 and 2.6 times the measured."}, "notes": ["BoltzTraP2 interpolated the bands from 3802 irreducible k-points. The sums over the Fermi surface are at 300 K, without spin–orbit coupling. The plasma frequency is Drude's, unscreened. All electrons are taken to have one mean free path λ, which isn't calculated. Correlations that make electrons heavier are left out."], "values": {"plasma_frequency_eV": 3.16, "rms_fermi_velocity_1e5_m_per_s": 5.44, "resistivity_times_mean_free_path_1e-16_ohm_m2": 28.8, "lowest_plasma_frequency_eV": 2.88, "highest_plasma_frequency_eV": 3.41, "resistivity_times_mean_free_path_along_best_axis_1e-16_ohm_m2": 25.0, "resistivity_times_mean_free_path_along_worst_axis_1e-16_ohm_m2": 33.5}, "structure": {"cell": {"a": 6.594, "b": 6.648, "c": 6.838, "alpha": 118.38, "beta": 116.14, "gamma": 92.07}, "sites": [["Ba", "1a", 0, 0, 0], ["Au", "1a", 0.1077, 0.076, 0.584], ["Au", "1a", 0.2047, 0.5224, 0.0185], ["Au", "1a", 0.508, 0.5298, 0.4669], ["Au", "1a", 0.5855, 1.0142, 0.2511], ["Au", "1a", 0.6855, 0.3474, 0.7838], ["Au", "1a", 0.9502, 0.4488, 0.5108], ["Al", "1a", 0.4076, 0.6367, 0.8109], ["Al", "1a", 0.423, 0.9065, 0.4904], ["Al", "1a", 0.5269, 0.2648, 0.0347], ["Al", "1a", 0.9617, 0.633, 0.2718]], "relaxed_in": "r²SCAN", "starting_structure": "a calculated one from the Alexandria database"}, "ground_state": {"method": "r²SCAN", "program": "dft", "energy_above_hull_meV_per_atom": 77, "magnetic_order": "none"}, "notes_on_the_results": {"notes": ["The plasma frequency is 3.41 eV at 5° from [011], 3.17 at 8° from [101] and 2.88 at 4° from [110], with a root mean square of 3.16. On their own k-mesh, these sums have 0.26 states per eV and atom at the Fermi level.", "The resistivity times λ is 25.0 × 10⁻¹⁶ Ω m² along [011], 29.1 at 5° from [101] and 33.5 along [110], with a harmonic mean of 28.8."]}, "run_times": {"this_property": ["r²SCAN single point with band energies, 11 runs (11 atoms, 6×6×6 k-mesh): from 24 s (bands at 638 k-points) to 57 s (bands at 951 k-points) on 16 vCPUs (AMD EPYC), summing to 7.3 min.", "BoltzTraP2, band interpolation and Boltzmann transport, 3 runs (11 atoms): from 3 s (4 bands, 172 irreducible k-points) to 10 s (5 bands, 1,276 irreducible k-points) on 4 vCPUs (AMD EPYC), summing to 17 s.", "BoltzTraP2, band interpolation and Boltzmann transport (11 atoms, 5 bands, 3,802 irreducible k-points): 35 s on 32 vCPUs (AMD EPYC).", "Together these used 2.3 vCPU-hours."]}}